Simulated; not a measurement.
{"formula": "Na2UZr2Se6", "space_group": "C2/m", "property": "altermagnetism and spin splitting", "method": {"name": "r²SCAN+rVV10", "program": "dft", "known_error": "Its classing of a given order agreed with a second analysis for all 137 antiferromagnets in our tests, so it is as sure as the calculated order and structure."}, "notes": ["These values belong to the calculated collinear order, which may well not be the real one, and another order would have others.", "The values leave out spin–orbit coupling.", "The remaining notes are on the crystal's structure and ground state.", "A partly filled 5f shell has several states in r²SCAN, and a calculation can end in one that is up to 0.1 eV per atom above the lowest, with another gap and another ranking of the magnetic orders. In our tests, r²SCAN's volumes for metals with moments on uranium ran from 4% too small to 7% too large.", "The moments on uranium are the spins alone, without the orbital moment, which opposes the spin and is usually as large or larger. The real moments on uranium, and their order, may be quite different, and in many such metals they vanish.", "DFT can miss strong correlation in the 5f bands of uranium, so the real states at the Fermi level may be quite different.", "r²SCAN+rVV10 can give a metal moments that are too large, or that the real one lacks, and can choose the wrong order."], "values": {"is_altermagnet": false, "largest_spin_moment_within_a_sphere_μB": 2.4}, "structure": {"cell": {"a": 6.756, "b": 11.813, "c": 7.335, "beta": 107.57}, "sites": [["Na", "4g", 0, 0.1617, 0], ["U", "2c", 0, 0, 0.5], ["Zr", "4h", 0, 0.3334, 0.5], ["Se", "4i", 0.2781, 0, 0.2682], ["Se", "8j", 0.2499, 0.1748, 0.7303]], "relaxed_in": "r²SCAN+rVV10", "starting_structure": "a calculated one from the Alexandria database"}, "ground_state": {"method": "r²SCAN+rVV10", "program": "dft", "energy_above_hull_meV_per_atom": 30, "magnetic_order": "antiferromagnetic"}, "notes_on_the_results": {"notes": ["In the calculated order, spins are parallel out to 6.80 Å, and opposed in all of the U–U pairs at 7.34 Å and in all at 8.34 Å. The real crystal's pattern can be another.", "It isn't an altermagnet, since a translation takes one spin's atoms to the other's, which makes the two spins' bands the same at every k-point. None of the orders that were searched is one."]}}